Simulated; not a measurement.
{"formula": "CoPt3", "space_group": "Pmmm", "property": "relaxed structure and formation energy", "method": {"name": "r²SCAN", "program": "our DFT code", "known_error": "On magnetic metals in our tests, it missed measured formation enthalpies by 0.08 eV per atom and volumes by 2% on average. Its competing phases and elements may have used any of our builds. Put on one zero, their energies agreed within 0.13 meV per atom in nine of ten, but about one magnetic run in fifty ended in another state."}, "notes": ["A learned potential took the relaxation's first steps, and DFT finished it. No distortion of lower symmetry was looked for, except any that an order of spins or orbitals brings, so the crystal may be unstable against one.", "The values with spin–orbit coupling rest on a further run, with no atom moved and the spins started along c. All the others leave it out. In our tests on six compounds, our DFT code and VASP differed by 0.01 eV per atom on average in the coupling's effect on the formation energy.", "The hull is built from a list of measured and predicted phases of these elements, in the same method. Most of those were relaxed by a learned potential and then loosely by DFT, which in a few left the potential's cell as it was.", "In our tests the cohesive energies of 22 transition metals missed by 0.4 eV per atom on average, and a compound carries its elements' errors in proportion.", "The states at the Fermi level are averaged over about 0.1 eV.", "A label such as Pt1 counts that element's sites, in the structure's order.", "The formation energy is relative to ferromagnetic fcc Co (lower in r²SCAN than its usual form) and fcc Pt.", "r²SCAN puts the magnetic metals Cr, Fe and Co too low in energy beside many of their compounds, so one that has been made can seem unstable, most of all where that element is among its competing phases. In our tests, the formation energies of CoSb, Co₂P, Zr₂Co, HfCo₂, FeGe, FeSi and Cr₃Si lay about 0.1 to 0.2 eV per atom above measured ones, but those of Pt's alloys with Cr or Fe (CrPt₃, FePt, FePt₃ and Fe₃Pt) lay about as far below.", "r²SCAN can give a metal moments that are too large, or that the real one lacks, and can choose the wrong order."], "structure": {"cell": {"a": 2.719, "b": 3.862, "c": 5.502}, "sites": [["Co", "1a", 0, 0, 0], ["Pt", "1c", 0, 0, 0.5], ["Pt", "2t", 0.5, 0.5, 0.2396]], "relaxed_in": "r²SCAN", "before_relaxation": {"source": "a calculated one from the Alexandria database", "space_group": "Pmmm", "cell": {"a": 2.742, "b": 3.87, "c": 5.553}, "sites": [["Co", "1a", 0, 0, 0], ["Pt", "1c", 0, 0, 0.5], ["Pt", "2t", 0.5, 0.5, 0.2387]]}}, "values": {"formation_energy_eV_per_atom": -0.08, "energy_above_hull_meV_per_atom": 54, "cohesive_energy_eV_per_atom": 5.52, "band_gap_eV": 0.0, "states_at_fermi_level_per_eV_per_atom": 0.87, "unenhanced_sommerfeld_coefficient_mJ_per_K2_per_mol_of_atoms": 2.04, "density_g_per_cm3": 18.52, "volume_Å3_per_atom": 14.44, "magnetic_order": "ferromagnetic", "kind_of_order_is_decided_in_this_method": true, "net_moment_μB_per_formula_unit": 3.15, "formation_energy_with_spin_orbit_eV_per_atom": -0.07, "band_gap_with_spin_orbit_eV": 0.0, "states_at_fermi_level_with_spin_orbit_per_eV_per_atom": 0.91, "dimensions_of_bonding": 3, "is_polar": false, "nearest_neighbours_Å": {"Pt–Pt": 2.64, "Co–Pt": 2.7}, "neighbours": {"Co": "10 Pt (8 at 2.70 and 2 at 2.75 Å) and 2 Co at 2.72 Å [cuboctahedron]", "Pt1": "10 Pt (2 at 2.72 and 8 at 2.76 Å) and 2 Co at 2.75 Å [cuboctahedron]", "Pt2": "8 Pt at 2.64 to 2.87 Å and 4 Co at 2.70 Å [cuboctahedron]"}, "lowest_mixture_of_other_formulas": [{"formula": "Co2Pt7", "space_group": "Fmmm", "share_of_atoms": 0.75, "formation_energy_eV_per_atom": -0.123, "structure_is_by_analogy": true}, {"formula": "CoPt2", "space_group": "I4/mmm", "share_of_atoms": 0.25, "formation_energy_eV_per_atom": -0.152, "structure_is_from": "Alexandria"}], "energy_above_that_mixture_meV_per_atom": 50}, "measured": ["Measured on Co0.25Pt0.75 (Pm-3m): saturation moment per atom 0.7 μB.", "Measured on Co0.25Pt0.75 (Pm-3m): saturation moment per atom 0.61 μB.", "Measured on CoPt3 (Pm-3m): volume 14.06 Å³/atom (diffraction)."], "notes_on_the_results": {"notes": ["The crystal lies 54 meV per atom above another structure of this formula, a measured one (COD 1524398) in space group Pm-3m. That structure has a formation energy of −0.134 eV per atom and 14.5 Å³ per atom, and is listed with 4 atoms in its primitive cell. On its own mesh of k-points, that structure's gap is zero in r²SCAN."]}, "run_times": {"relaxation_and_ground_state": ["The learned potential PET-OMat, first guess at the structure, which DFT may not use (4 atoms): 8 s on 4 vCPUs (AMD EPYC).", "Our DFT code, r²SCAN single point, 19 runs: from 9 s (4 atoms, 140 k-points, spin-polarised) to 46 s (8 atoms, 420 k-points, spin-polarised, light settings) on 4 vCPUs, summing to 7.1 min.", "Our DFT code, r²SCAN single point, 4 runs (spin-polarised): from 15 s (16 atoms, 192 k-points, light settings) to 30 s (8 atoms, 1,728 k-points) on 16 vCPUs (AMD EPYC), summing to 82 s.", "Our DFT code, r²SCAN relaxation, 3 runs (spin-polarised): from 10 s (4 atoms, 630 k-points, 5 steps) to 24 s (4 atoms, 3,456 k-points, 6 steps) on 16 vCPUs (AMD EPYC), summing to 49 s.", "Our DFT code, r²SCAN single point with band energies (4 atoms, 3,456 k-points, bands at 590 k-points, spin-polarised): 16 s on 16 vCPUs (AMD EPYC).", "Our DFT code, r²SCAN single point with density of states (4 atoms, 2,592 k-points, spin-polarised): 17 s on 16 vCPUs (AMD EPYC).", "Our DFT code, r²SCAN+SOC single point with density of states (4 atoms, 2,592 k-points): 42 s on 16 vCPUs (AMD EPYC).", "Together these used 84 vCPU-minutes."]}}